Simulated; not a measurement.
{"formula": "Ba2AlF7", "space_group": "C2/c", "property": "phonon spectrum", "method": {"name": "harmonic phonons by finite displacements in r²SCAN", "program": "Our DFT code for the forces and phonopy 4.13 for the interpolation, with our own scripts for the force constants and sums", "known_error": "In our tests of r²SCAN, 11 of 136 crystals with a measured structure had an imaginary mode, and in 7 crystals whose lowest mode was at 20i to 73i cm⁻¹, VASP's lay within 9 cm⁻¹ of it."}, "notes": ["The LO–TO splitting is from Born charges and ε∞ found by perturbation theory in our DFT code with r²SCAN.", "The optical frequencies at Γ are without the shift of the longitudinal modes.", "The zone's boundary is listed only where a wave doubles the cell.", "Wavevectors q are in the reciprocal axes of the conventional cell.", "The remaining notes are on the crystal's structure and ground state.", "The gap of a halide in r²SCAN is typically 25 to 35% too narrow, by our tests."], "caution": "Some of these results are doubtful; see the notes after them.", "structure": {"cell": {"a": 12.154, "b": 8.243, "c": 8.704, "beta": 132.98}, "sites": [["Ba", "8f", 0.1564, 0.1582, 0.218], ["Al", "4e", 0, 0.5865, 0.25], ["F", "4e", 0, 0.375, 0.25], ["F", "8f", 0.0951, 0.2929, 0.7113], ["F", "8f", 0.138, 0.0854, 0.4995], ["F", "8f", 0.1529, 0.4209, 0.028]], "relaxed_in": "r²SCAN", "starting_structure": "a calculated one from the Alexandria database"}, "values": {"has_imaginary_modes": null, "highest_frequency_cm-1": 756, "optical_frequencies_at_gamma_cm-1": [30, 45, 59, 68, 74, 76, 86, 96, 101, 101, 106, 109, 117, 121, 130, 131, 136, 138, 140, 141, 150, 150, 156, 163, 172, 173, 175, 191, 198, 204, 212, 212, 222, 225, 234, 253, 261, 300, 319, 323, 343, 370, 375, 384, 386, 390, 407, 428, 458, 590, 595, 617, 622, 705, 708, 711, 715], "highest_longitudinal_frequency_at_gamma_cm-1": 756, "frequencies_at_zone_boundary_cm-1": {"q = (1/2, 1/2, 1/2)": [28, 39, 46, 56, 59, 61, 72, 80, 81, 88, 88, 93, 101, 103, 106, 112, 112, 117, 127, 140, 140, 142, 145, 146, 161, 163, 165, 166, 178, 178, 198, 198, 203, 209, 217, 222, 251, 252, 264, 267, 300, 316, 330, 344, 370, 371, 389, 391, 395, 408, 436, 443, 592, 595, 621, 631, 707, 708, 721, 743], "q = (1, 0, 0)": [31, 41, 46, 59, 61, 71, 71, 74, 79, 86, 92, 96, 100, 102, 104, 109, 123, 128, 129, 133, 143, 144, 144, 145, 158, 160, 166, 169, 186, 191, 197, 201, 209, 212, 217, 219, 222, 234, 264, 284, 308, 317, 330, 333, 364, 370, 386, 396, 400, 402, 428, 446, 592, 594, 621, 636, 711, 712, 730, 730], "q = (0, 0, 1/2)": [35, 35, 46, 46, 62, 62, 78, 78, 85, 85, 94, 94, 98, 98, 107, 107, 127, 127, 130, 130, 145, 145, 149, 149, 160, 160, 169, 169, 177, 177, 197, 197, 210, 210, 213, 213, 252, 252, 263, 263, 306, 306, 337, 337, 365, 365, 396, 396, 398, 398, 444, 444, 593, 593, 646, 646, 707, 707, 716, 716], "q = (1/2, 1/2, 0)": [44, 45, 53, 54, 58, 66, 69, 72, 74, 81, 90, 95, 103, 105, 109, 111, 115, 115, 134, 136, 140, 145, 147, 150, 155, 157, 160, 172, 174, 192, 198, 198, 202, 214, 215, 224, 234, 238, 268, 276, 305, 315, 328, 343, 369, 370, 384, 391, 403, 405, 436, 443, 592, 594, 623, 630, 706, 710, 718, 743], "q = (1, 0, 1/2)": [47, 47, 49, 49, 58, 58, 68, 68, 79, 79, 83, 83, 103, 103, 112, 112, 127, 127, 135, 135, 139, 139, 147, 147, 153, 153, 168, 168, 172, 172, 197, 197, 209, 209, 214, 214, 251, 251, 270, 270, 307, 307, 342, 342, 373, 373, 390, 390, 400, 400, 439, 439, 592, 592, 621, 621, 714, 714, 727, 727]}, "dispersion_cm-1": {"(ζ, 0, 0)": {"ζ = 0": [0, 0, 0, 30, 45, 67, 68, 74, 76, 90, 95, 101, 101, 106, 109, 117, 126, 130, 131, 136, 138, 141, 150, 150, 154, 156, 163, 172, 175, 191, 198, 201, 204, 211, 222, 225, 234, 253, 261, 264, 300, 319, 328, 343, 375, 376, 386, 389, 390, 407, 428, 458, 590, 595, 622, 653, 708, 711, 715, 723], "ζ = 1/2*": [34, 45, 48, 55, 60, 70, 70, 75, 82, 87, 92, 92, 93, 98, 103, 115, 121, 121, 134, 135, 138, 142, 146, 146, 156, 159, 160, 172, 176, 191, 202, 202, 207, 211, 217, 225, 234, 249, 259, 270, 307, 313, 330, 340, 369, 371, 386, 391, 395, 407, 437, 444, 592, 594, 623, 645, 711, 716, 717, 723], "ζ = 1": [31, 41, 46, 59, 61, 71, 71, 74, 79, 86, 92, 96, 100, 102, 104, 109, 123, 128, 129, 133, 143, 144, 144, 145, 158, 160, 166, 169, 186, 191, 197, 201, 209, 212, 217, 219, 222, 234, 264, 284, 308, 317, 330, 333, 364, 370, 386, 396, 400, 402, 428, 446, 592, 594, 621, 636, 711, 712, 730, 730]}, "(0, ζ, 0)": {"ζ = 0": [0, 0, 0, 30, 45, 59, 71, 74, 76, 86, 95, 101, 104, 106, 109, 117, 121, 130, 136, 138, 138, 140, 143, 150, 150, 163, 172, 173, 175, 185, 191, 203, 204, 211, 212, 225, 234, 235, 261, 280, 306, 319, 323, 343, 371, 375, 384, 386, 407, 411, 428, 458, 592, 595, 617, 622, 705, 708, 711, 756], "ζ = 1/2*": [25, 40, 45, 50, 52, 69, 73, 75, 79, 84, 85, 91, 96, 104, 110, 116, 121, 123, 128, 133, 140, 142, 145, 154, 161, 161, 165, 172, 176, 182, 198, 199, 203, 219, 220, 222, 226, 234, 264, 282, 304, 319, 325, 338, 369, 371, 387, 388, 403, 408, 436, 443, 592, 595, 619, 629, 707, 713, 719, 744], "ζ = 1": [31, 41, 46, 59, 61, 71, 71, 74, 79, 86, 92, 96, 100, 102, 104, 109, 123, 128, 129, 133, 143, 144, 144, 145, 158, 160, 166, 169, 186, 191, 197, 201, 209, 212, 217, 219, 222, 234, 264, 284, 308, 317, 330, 333, 364, 370, 386, 396, 400, 402, 428, 446, 592, 594, 621, 636, 711, 712, 730, 730]}, "(0, 0, ζ)": {"ζ = 0": [0, 0, 0, 30, 45, 68, 68, 74, 76, 91, 95, 101, 101, 106, 109, 117, 127, 131, 136, 136, 138, 141, 150, 150, 156, 162, 163, 173, 175, 179, 191, 198, 204, 211, 215, 222, 234, 253, 261, 272, 300, 319, 323, 343, 373, 375, 386, 390, 398, 407, 428, 458, 590, 595, 622, 669, 708, 711, 714, 715], "ζ = 1/4*": [23, 25, 41, 48, 51, 59, 69, 76, 77, 90, 96, 97, 100, 102, 109, 116, 125, 126, 134, 137, 138, 142, 149, 151, 158, 161, 164, 173, 175, 177, 193, 202, 203, 211, 215, 219, 242, 254, 259, 269, 303, 312, 332, 340, 368, 370, 390, 395, 398, 403, 433, 454, 591, 595, 630, 663, 707, 710, 714, 716], "ζ = 1/2": [35, 35, 46, 46, 62, 62, 78, 78, 85, 85, 94, 94, 98, 98, 107, 107, 127, 127, 130, 130, 145, 145, 149, 149, 160, 160, 169, 169, 177, 177, 197, 197, 210, 210, 213, 213, 252, 252, 263, 263, 306, 306, 337, 337, 365, 365, 396, 396, 398, 398, 444, 444, 593, 593, 646, 646, 707, 707, 716, 716]}}, "density_of_states": {"bin_width_cm-1": 40, "percent_of_modes": [3, 11, 14, 14, 11, 8, 5, 4, 3, 8, 4, 2, 0, 0, 3, 3, 0, 4, 2], "percent_imaginary": "<0.1"}, "mean_frequency_cm-1": null, "zero_point_energy_meV_per_atom": null, "vibrational_entropy_J_per_K_mol_atoms": null, "isochoric_heat_capacity_J_per_K_mol_atoms": null}, "ground_state": {"method": "r²SCAN", "program": "our DFT code", "energy_above_hull_meV_per_atom": 78, "magnetic_order": "none"}, "notes_on_the_results": {"notes": ["The force constants are from frozen waves at 6 distinct wavevectors, on a superlattice that is at least 14 Å across. One more wave was calculated, where the interpolation was imaginary.", "It isn't settled whether any mode is imaginary. The lowest calculated mode is 11i cm⁻¹ at q = (2/3, 0, −2/3). That mode's stiffness is within the calculation's noise of zero. It has 90% of its kinetic energy on F. F moves furthest.", "The sums over the modes don't count as values, since they need every mode to be real, which is in doubt. With every imaginary mode taken as a real one of the same size, the sums over the zone give a mean frequency of 256 cm⁻¹, a zero-point energy of 47.7 meV per atom, and at 298 K an entropy of 29.1 and a heat capacity of 21.2 J/(K·mol of atoms). The lowest gap in the spectrum runs from 284 to 300 cm⁻¹.", "The dispersion's lines are in the reciprocal axes of the conventional cell, and run from Γ up to the wave that doubles the primitive cell. A point with * is interpolated, which is least sure for the lowest branches, and can make a real mode imaginary. At ζ = 0 the longitudinal modes have their shift for that direction. Here the interpolation may well make the lowest modes too soft."]}, "run_times": {"this_property": ["Our DFT code, r²SCAN single point, 34 runs (20 atoms): from 12 s (3×3×3 k-mesh) to 23 s (32 k-points) on 4 vCPUs (AMD EPYC), summing to 12 min.", "Our DFT code, r²SCAN single point, 136 runs: from 8 s to 20 s (both of those: 40 atoms, 16 k-points) on 16 vCPUs, summing to 30 min.", "Our DFT code, r²SCAN DFPT permittivity and Born charges with their ground state (20 atoms, 3×3×3 k-mesh, further k-points of its own for the field's response): 11 s on 16 vCPUs (AMD EPYC).", "phonopy, phonon spectrum and thermal properties from given force constants (20 atoms): 9 s on 4 vCPUs (AMD EPYC).", "phonopy, phonon density of states from given force constants (20 atoms): 5 s on 4 vCPUs (AMD EPYC).", "phonopy, phonon dispersion from given force constants (20 atoms): 3 s on 4 vCPUs (AMD EPYC).", "Together these used 8.8 vCPU-hours."]}}